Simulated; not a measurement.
{"material": "amorphous Si₉₂P₈ oxide", "nominal_atomic_percent": {"O": 67.11, "P": 2.63, "Si": 30.26}, "how_its_cells_were_made": "The learned potential PET-MAD-S 1.6 cooled 6 melts of about 100 atoms (starting temperature 4200 to 4500 K) at 93 to 99 K/ps, with its pressure corrected to DFT's, to 45% of their starting temperature, and then to 300 K in a few ps. VASP, in r²SCAN+rVV10 without spin, then relaxed each glass's atoms and volume at 0 K. Springs kept the hot anions from pairing. So fast a quench leaves more disorder than a real glass has, and the composition may really crystallise or unmix.", "cells": 6, "density": {"method": "The volume that VASP's r²SCAN+rVV10 gave after the learned potential's quench.", "known_error": "It was 4% from the measured density (root mean square) in 45 oxide glasses and dense films.", "g_per_cm3": 2.21}, "thermal_conductivity": {"method": "Calculated by the harmonic theory of Allen and Feldman, in r²SCAN+rVV10 without spin, by our plane-wave PAW DFT code. That relaxed each cell's atoms again at its volume, to 0.003 eV/Å, and found its force constants by perturbation theory, at 500 eV and Γ. They were interpolated to 4×4×4 wavevectors, with the long-ranged forces of the Born charges. A mode's diffusivity sums its couplings to the others by the heat flux, and we gave that sum's delta function a Gaussian's standard deviation of 1.5 meV, which is four spacings of the lower half of the modes. The modes have Bose–Einstein statistics, and the structure is frozen at every temperature. Anharmonicity, the long free paths of sound waves, any electrons' heat and a film's interfaces are left out.", "known_error": "It usually reads low, and it failed its check on films. For about 55 bulk oxide glasses at room temperature, it gave a median 0.8 of the measured value, and 0.65 to 1.1 for eight in ten. About a quarter of those were measured as diffusivities, which we multiplied by our own heat capacities. For 19 oxide and nitride films the median was 0.8 too, but that range was 0.5 to 1.6, and it predicted the changes between one laboratory's films no better than assuming none. In–Zn and In–Ga–Zn oxides read 0.45 to 0.75, and no oxide of Hf or Zr could be checked. Other temperatures are nearly unchecked, and the cold values can be much lower still, as Si₃N₄'s was at 100 K.", "numerical_tests": "In tests on three to fourteen oxide cells each, other k-points, a higher cutoff or HSE06 moved the value at 300 K by under 2%. Twice the atoms moved Al₂O₃'s by 2%, and SiO₂'s by −1 ± 8%. VASP's force constants, with our own sum, agreed within 3% in two cells.", "at_300_k_w_per_m_k": 0.869, "its_standard_error_over_the_cells": 0.02, "by_cell_at_300_k_w_per_m_k": {"1": 0.832, "2": 0.842, "3": 0.911, "4": 0.941, "5": 0.857, "6": 0.834}, "thermal_diffusivity_at_300_k_mm2_per_s": 0.537, "by_temperature_w_per_m_k": {"100 K": 0.434, "150 K": 0.602, "200 K": 0.719, "250 K": 0.804, "300 K": 0.869, "400 K": 0.959, "500 K": 1.02, "600 K": 1.05}}, "minimum_thermal_conductivity": {"method": "Cahill and Pohl's formula, for comparison, with the speeds of sound from Voigt's averages of VASP's r²SCAN+rVV10 elastic constants. For those a learned potential proposed how the ions follow a strain.", "known_error": "For about 75 oxides and nitrides, the value at 300 K was a median 1.0 times the measured one, and 0.7 to 1.6 for eight in ten. Such cells' Young's moduli average about a fifth under the measured ones, so the speeds are probably a tenth low.", "longitudinal_and_transverse_speeds_km_per_s": [5.53, 3.34], "at_300_k_w_per_m_k": 0.98, "at_high_temperature_w_per_m_k": 1.1}, "thermodynamics": {"method": "Our harmonic sums over the same r²SCAN+rVV10 modes of our DFT code, at constant volume.", "known_error": "They weren't checked against measurements. They leave out anharmonicity, expansion, the glass transition and the configurational entropy.", "heat_capacity_j_per_g_k": {"100 K": 0.264, "150 K": 0.411, "200 K": 0.536, "250 K": 0.642, "300 K": 0.732, "400 K": 0.871, "500 K": 0.967, "600 K": 1.03}, "vibrational_entropy_at_300_k_j_per_k_and_mole_of_atoms": 14.2, "zero_point_energy_mev_per_atom": 105.0}, "vibrations": {"method": "Our sums over the same harmonic r²SCAN+rVV10 modes and Allen–Feldman diffusivities of our DFT code, with the cells pooled. A participation ratio is 1 where all atoms share a mode's energy equally.", "known_error": "They weren't checked against measurements. In four cells of various glasses, VASP's wavenumbers agreed within about 5 cm⁻¹ (root mean square). So small a cell describes the lowest band poorly, and overstates a localised mode's participation ratio.", "columns": ["per cent of the modes", "their mean diffusivity in mm²/s", "per cent of the conductivity at 300 K", "their mean participation ratio at Γ", "per cent of the infrared intensity at Γ, by the Born charges of every cell"], "by_wavenumber_per_cm": {"0 to 100": [6.6, 0.893, 18.5, 0.43, 0.1], "100 to 200": [11.1, 0.813, 27.3, 0.5, 0.2], "200 to 300": [11.2, 0.64, 20.1, 0.48, 0.6], "300 to 400": [13.2, 0.459, 15.2, 0.49, 3.7], "400 to 500": [12.0, 0.314, 8.3, 0.46, 11.1], "500 to 600": [5.0, 0.266, 2.5, 0.42, 2.2], "600 to 700": [4.6, 0.366, 2.5, 0.37, 2.4], "700 to 800": [6.3, 0.333, 2.5, 0.31, 3.0], "800 to 900": [7.7, 0.18, 1.3, 0.24, 6.4], "900 to 1000": [2.8, 0.051, 0.1, 0.09, 9.6], "1000 to 1100": [8.4, 0.158, 0.7, 0.2, 43.6], "1100 to 1200": [7.1, 0.251, 0.7, 0.22, 12.9], "1200 to 1300": [3.1, 0.243, 0.2, 0.14, 3.2], "1300 to 1400": [0.6, 0.018, 0.0, 0.02, 0.9], "1400 to 1500": [0.2, 0.002, 0.0, 0.03, 0.2]}}, "dielectric_response": {"method": "Perturbation theory in r²SCAN+rVV10 by our DFT code, on a shifted 2×2×2 mesh, with the ions' part from the harmonic modes at Γ. One soft mode can dominate that part in a cell, so these are medians over every cell.", "known_error": "These weren't themselves checked against measurements. In 356 oxide cells both constants were a median 2% above those of a method in VASP, whose static constant erred by about 25% against measured oxides. That one was 1.6 to 1.8 times too high for five of nine films with much La or Zr, and only 0.4 to 0.6 of the four highest measured constants, those of Nb₂O₅, SrTa₂O₆, LaLuO₃ and a bismuth borate.", "electronic_dielectric_constant": 2.13, "static_dielectric_constant": 3.85, "mean_born_charges_e": {"O": -1.56, "P": 3.15, "Si": 3.21}}, "run_times": ["r²SCAN+rVV10 relaxation, perturbation theory with a field and Allen–Feldman sums in our DFT code, 6 runs (100 to 101 atoms): 314 to 480 s each on 16 vCPUs (AMD EPYC)."]}